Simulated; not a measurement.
{"formula": "CdPaTaO6", "space_group": "P-31c", "property": "spin–orbit splittings at the band edges", "method": {"name": "r²SCAN with spin–orbit coupling", "program": "dft", "known_error": "In our tests on 11 semiconductors with no atom heavier than tellurium, r²SCAN's split-off energies were typically 5% under the measured ones (in Carrier and Wei, arXiv:cond-mat/0403409), while its gaps are usually too narrow, and its spin splittings have had only one test against measurement (Sakano et al., arXiv:1205.3005)."}, "notes": ["The bands, and so the gap, were made self-consistent with spin–orbit coupling, with no atom moved.", "The crystal has an inversion, which with time reversal keeps every level twofold, so no band's spins are split.", "The remaining notes are on the crystal's structure and ground state.", "Few compounds of Pa have been made, so a missing competing phase is likelier than usual.", "Where empty 5f levels set the gap, that in r²SCAN can be far narrower than a hybrid functional's, and we haven't tested it against measurement.", "With spin–orbit coupling a gap in r²SCAN is usually too narrow, so it needn't be nearer the real one than the gap without."], "values": {"r²SCAN_gap_without_the_coupling_eV": 3.66, "r²SCAN_gap_with_the_coupling_eV": 3.51, "valence_top_at": "Γ", "conduction_bottom_at": "Γ", "valence_spin_splitting_meV": 0, "valence_spin_splitting_coefficient_α_eV_Å": 0, "conduction_spin_splitting_meV": 0, "conduction_spin_splitting_coefficient_α_eV_Å": 0}, "structure": {"cell": {"a": 5.604, "c": 9.19}, "sites": [["Cd", "2b", 0, 0, 0], ["Pa", "2c", "1/3", "2/3", 0.25], ["Ta", "2d", "2/3", "1/3", 0.25], ["O", "12i", 0.0248, 0.3713, 0.6359]], "relaxed_in": "r²SCAN", "starting_structure": "a calculated one from the Alexandria database"}, "ground_state": {"method": "r²SCAN", "program": "dft", "energy_above_hull_meV_per_atom": 104, "magnetic_order": "none"}, "notes_on_the_results": {"notes": ["Without the coupling, neither edge is a threefold level that lies clear of the other bands, so no split-off energy is given."]}, "run_times": {"this_property": ["r²SCAN+SOC single point with band energies (18 atoms, 48 k-points, with a search for the band edges over many further k-points): 14 s on 16 vCPUs (Intel Xeon)."]}}